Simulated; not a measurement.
{"formula": "Sr2FeO4", "space_group": "I4/mmm", "property": "surface energy and work function", "of": {"face": "(1 1 0)", "termination": "half a plane of O, with Sr2FeO2 at 1.36 Å beneath it as cut"}, "method": {"name": "r²SCAN on a slab", "program": "dft", "known_error": "In our r²SCAN tests on four faces of Fe and Ni, work functions were 0.25 to 1.0 eV too low, and Fe's mean surface energy matched measurement; other magnets' are untested."}, "notes": ["The slab was started in the crystal's magnetic order, and no other was tried at the face.", "The surface stress is rough: in our test on one face of a metal, it went from 0.8 to 1.9 N/m with the mesh and the thickness.", "The moments are sizes, for each element's outermost atoms, however deep those lie. Each is within a sphere whose radius is about 0.4 of its atom's shortest bond, so a change in that bond at the face changes the value by that alone.", "The cut leaves half of one plane on each side, and a face that ends in a whole plane can have very different values.", "The cut breaks 23.8 Sr–O (2.60 to 2.72 Å) and 6.0 Fe–O (1.92 Å) bonds per nm², for the two new faces together.", "The slab's atoms weren't shaken in DFT, so any distortion that orders the orbitals at the face may have been missed. In our tests with a U on six faces whose ions have a choice of orbitals, shaking lowered two surface energies, by 12 and 23%.", "The slab is bare and stoichiometric. A learned potential (PET-OMat) chose its cut and starting positions, from which r²SCAN relaxed it. A reconstruction may have been missed, and no other thickness was tried.", "The remaining notes are on the crystal's structure and ground state.", "Without a U, r²SCAN can turn an insulating oxide or halide with moments into a metal.", "r²SCAN can give a metal moments that are too large, or that the real one lacks, and can choose the wrong order."], "caution": "Some of these results are doubtful; see the notes after them.", "values": {"surface_energy_J_per_m2": 0.82, "work_function_eV": null, "tensile_surface_stress_averaged_over_directions_N_per_m": 0.6, "outer_atoms_move_out_from_slab_middle_A": {"O": -0.23}, "moment_within_spheres_of_topmost_atoms_μB": {"Fe": 2.86}, "their_moment_within_spheres_in_the_crystal_μB": {"Fe": 3.14}}, "structure": {"cell": {"a": 3.842, "c": 12.369}, "sites": [["Sr", "4e", 0, 0, 0.3577], ["Fe", "2a", 0, 0, 0], ["O", "4c", 0, 0.5, 0], ["O", "4e", 0, 0, 0.1556]], "relaxed_in": "r²SCAN", "starting_structure": "a calculated one from the Materials Project", "slab": {"atoms": 28, "thickness_A": 10.9, "surface_cell": {"a": 5.43, "b": 6.75, "gamma": 113.7}}}, "ground_state": {"method": "r²SCAN", "program": "dft", "energy_above_hull_meV_per_atom": 0, "magnetic_order": "ferromagnetic", "kind_of_order_is_decided_in_this_method": false}, "notes_on_the_results": {"notes": ["The crystal has next to no gap, but the slab has one of 0.93 eV, and its Fermi level is taken at the middle of that. So its levels are unreliable, and aren't given as values.", "By its gap, even the slab's middle seems to have lost the crystal's carriers. So the surface energy and stress may depend on the slab's thickness, and needn't be a thick crystal's.", "In r²SCAN+U (U = 2.5 eV on Fe) the crystal is a metal. Here it's relaxed and cut without the U, which our slabs keep only for closed shells, or for magnets with a clear gap. The slab's d or f electrons may still have settled in other orbitals than the crystal's, which isn't checked directly.", "The remaining notes are on the crystal's structure and ground state.", "The magnetic order is undecided, since the lowest states are too close to rank with confidence."]}, "run_times": {"this_property": ["The learned potential PET-OMat, first guess at the structure, which DFT may not use (7 atoms): 11 s on 4 vCPUs (AMD EPYC).", "The learned potential PET-OMat, screening and relaxations of candidate slabs, 3 runs (at most 96 atoms): from 55 s (1 face) to 3.1 min (13 faces) on 16 vCPUs (AMD EPYC), summing to 5.1 min.", "r²SCAN relaxation in a fixed cell, 4 runs (spin-polarised, cell with vacuum): from 15 s (14 atoms, 100 k-points, 4 steps) to 2.2 min (42 atoms, 30 k-points, 8 steps) on 16 vCPUs (AMD EPYC), summing to 5.7 min.", "r²SCAN single point, 5 runs (spin-polarised): from 17 s (14 atoms, 225 k-points, cell with vacuum) to 2.2 min (42 atoms, 75 k-points, cell with vacuum) on 16 vCPUs (AMD EPYC), summing to 7.1 min.", "r²SCAN single point, 3 runs (7 atoms, spin-polarised): from 36 s (2,475 k-points) to 3.0 min (2,400 k-points) on 4 vCPUs, summing to 5.4 min.", "r²SCAN single point with band energies (28 atoms, 100 k-points, bands at 26 k-points, spin-polarised, cell with vacuum): 2.3 min on 16 vCPUs (AMD EPYC).", "Together these used 5.7 vCPU-hours.", "These runs were for 4 cuts of its faces together."]}}